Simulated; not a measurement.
{"formula": "RbSr2SbCl8", "space_group": "P2/m", "property": "orbital make-up of the electronic states", "method": {"name": "r²SCAN+rVV10, with Löwdin's projections of the states", "program": "our DFT code", "known_error": "In our tests on 61 crystals, our DFT code and VASP agreed within 0.05 eV on a centre and 1 point on a share nine times in ten, but another choice of orbitals often changes a share by 10 to 60% of itself, and typically moves a centre by 0.1 eV, or by 0.3 for an early metal's d and 0.7 for a metal's p."}, "notes": ["Our DFT code projects the states on free atoms' orbitals, made orthogonal by Löwdin's method, and our own script averages over energy, so counts and shares are approximate.", "A shell's centre is the mean energy of the middle 80% of its filled states, over all its element's atoms, and its marks are the means around their 10% and 90% points. Its count includes its share of the bonds, so a formally empty shell has one too.", "Energies are from the valence-band top, and states are counted down to −17 eV. A shell may have gaps between its marks, so its centre is a mean and needn't be a level. Weight in a distant band can pull a mark far out, and the centre too.", "The shares of the highest filled and the lowest empty state are means over any states that are degenerate with them. Those within 0.3 eV can differ, since a flatter band nearby can outweigh that state.", "The rest of the states lies in shells that aren't named, such as most elements' outer s, or in no orbital, as between the atoms. Most metals' empty p shells aren't projected on, so their neighbours' counts and shares take in part of that weight.", "The empty d shell of Sr is projected on for the shares, and not for the counts.", "The d shell of Sr is wide enough to take in part of the neighbours' states, so its weight in the filled states can be too high.", "These states are calculated without spin–orbit coupling, which would split Rb 4p and Sb 5p.", "The remaining notes are on the crystal's structure and ground state.", "The gap of a halide in r²SCAN+rVV10 is typically 25 to 35% too narrow, by our tests.", "With spin–orbit coupling a gap in r²SCAN+rVV10 is usually too narrow, so it needn't be nearer the real one than the gap without."], "structure": {"cell": {"a": 6.597, "b": 9.038, "c": 6.381, "beta": 89.57}, "sites": [["Rb", "1a", 0, 0, 0], ["Sr", "2l", 0.5, 0.2496, 0.5], ["Sb", "1b", 0, 0.5, 0], ["Cl", "2m", 0.2547, 0, 0.5923], ["Cl", "2n", 0.2384, 0.5, 0.6502], ["Cl", "4o", 0.2474, 0.2907, 0.1336]], "relaxed_in": "r²SCAN+rVV10", "starting_structure": "a calculated one from the Alexandria database"}, "values": {"filled_shells": {"Rb 4p": {"electrons_per_atom": 6.0, "centre_eV": -8.82, "lower_mark_eV": -8.9, "upper_mark_eV": -8.7}, "Sb 5s": {"electrons_per_atom": 2.0, "centre_eV": -6.99, "lower_mark_eV": -11.7, "upper_mark_eV": -0.2}, "Sb 5p": {"electrons_per_atom": 1.9, "centre_eV": null, "lower_mark_eV": null, "upper_mark_eV": -3.7}, "Cl 3p": {"electrons_per_atom": 5.7, "centre_eV": -1.93, "lower_mark_eV": -3.4, "upper_mark_eV": -1.0}}, "shares_within_0.3_eV_of_the_valence_band_top_percent": {"Cl 3p": 73, "Sb 5s": 22, "Sr 4d": 2, "the rest": 3}, "shares_within_0.3_eV_of_the_conduction_band_bottom_percent": {"Sb 5p": 62, "Cl 3p": 20, "Sr 4d": 8, "the rest": 10}, "shares_of_the_highest_filled_state_percent": {"Cl 3p": 76, "Sb 5s": 22, "the rest": 1}, "shares_of_the_lowest_empty_state_percent": {"Sb 5p": 63, "Cl 3p": 17, "Sr 4d": 9, "the rest": 10}}, "ground_state": {"method": "r²SCAN+rVV10", "program": "our DFT code", "energy_above_hull_meV_per_atom": 102, "magnetic_order": "none"}, "notes_on_the_results": {"notes": ["Part of Sb 5p lies far down, among the s bands, which pull its lower mark down to −14.4 eV, and can pull its centre too, which comes out at −5.19 eV, so neither is given as a value.", "The highest energy at which Rb 4p holds most of the states is −8.71 eV, and the next band begins 0.25 eV above that."]}, "run_times": {"this_property": ["Our DFT code, r²SCAN+rVV10 single point with density of states, 2 runs (12 atoms, 48 k-points, 486-point k-mesh for the density of states): 16 to 22 s each on 16 vCPUs (AMD EPYC).", "Of these, the runs added for the analysis of the shells (methods run: r²SCAN+rVV10) used 5.9 vCPU-minutes.", "Of these, the runs added for the analysis of the band edges (methods run: r²SCAN+rVV10) used 4.3 vCPU-minutes.", "A calculation may also rest on runs that weren't added for it."]}}